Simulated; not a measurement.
{"formula": "Tl2MnGeTe4", "space_group": "I-42m", "property": "band gap", "method": {"name": "HSE06, without phonons or spin–orbit coupling, but for the values that name the coupling", "program": "dft", "known_error": "In our tests on 44 magnetic insulators of 3d metals, HSE06 missed the measured gap, mostly an edge of absorption, by 0.7 eV on average, and was usually too wide."}, "notes": ["Whether the gap is direct is judged in the zone of the magnetic cell, which is twice as large as the crystal's primitive cell and folds its bands.", "HSE06 can hold up moments and open a false gap in a compound that is really a metal, as many with one d electron or a mixed valence are.", "That is with the moments along c, and is only an estimate, since a magnet's band edges may be other states in the two methods.", "The remaining notes are on the crystal's structure and ground state.", "r²SCAN+rVV10 can choose the wrong magnetic order, or give one to a crystal that really has none."], "caution": "The crystal's structure or ground state is in some doubt; see the notes after the results.", "structure": {"cell": {"a": 8.46, "c": 6.931}, "sites": [["Tl", "4c", 0, 0.5, 0], ["Mn", "2a", 0, 0, 0], ["Ge", "2b", 0, 0, 0.5], ["Te", "8i", 0.1711, 0.1711, 0.265]], "relaxed_in": "r²SCAN+rVV10", "starting_structure": "a measured one from the Crystallography Open Database"}, "values": {"band_gap_eV": 0.76, "gap_type": "indirect, but nearly direct", "least_direct_gap_eV": 0.78, "band_gap_with_spin_orbit_eV": 0.65}, "ground_state": {"method": "r²SCAN+rVV10", "program": "dft", "energy_above_hull_meV_per_atom": 0, "band_gap_eV": 0.54, "band_gap_with_spin_orbit_eV": 0.43, "magnetic_order": "antiferromagnetic"}, "notes_on_the_results": {"notes": ["The gap with spin–orbit coupling is HSE06's, less the 0.11 eV that the coupling takes from the gap in r²SCAN+rVV10 on this structure.", "The coupling changes the ground state's gap, and its direct gaps on average, by so little that the bands are taken not to be inverted by it.", "The remaining notes are on the crystal's structure and ground state.", "A non-collinear magnetic order, of which none was calculated, is likely to be lower.", "In its magnetic order, a distortion shifts atoms by up to 0.02 Å, which is averaged out in the structure that is given."]}, "run_times": {"this_property": ["HSE06 single point with band energies (16 atoms, 16 k-points, bands at 6 k-points, spin-polarised): 2.7 min on 16 vCPUs (AMD EPYC).", "PBEsol+U single point (16 atoms, 9 k-points, spin-polarised): 8 s on 4 vCPUs (AMD EPYC).", "HSE06 single point (16 atoms, 16 k-points, spin-polarised): 5.4 min on 16 vCPUs (AMD EPYC).", "Together these used 2.2 vCPU-hours."]}}